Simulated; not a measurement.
{"formula": "Sr2Bi2O2S3", "space_group": "C2/m", "property": "relaxed structure and formation energy", "method": {"name": "r²SCAN", "program": "dft", "known_error": "On compounds other than oxides and halides in our tests, it missed measured formation enthalpies by 0.06 eV per atom and volumes by 1.6% on average. Its competing phases and elements may have used any of our builds. Put on one zero, their energies agreed within 0.13 meV per atom in nine of ten, but about one magnetic run in fifty ended in another state."}, "notes": ["A learned potential took the relaxation's first steps, and DFT finished it. No distortion of lower symmetry was looked for, except any that an order of spins or orbitals brings, so the crystal may be unstable against one.", "The values with spin–orbit coupling rest on a further run, with no atom moved. All the others leave it out. In our tests on four compounds of Pb, formation energies lay 0.12 eV per atom below measured enthalpies on average without the coupling, and 0.03 below with it.", "The hull is built from a list of measured and predicted phases of these elements, in the same method. Most of those were relaxed by a learned potential and then loosely by DFT, which in a few left the potential's cell as it was.", "Without spin–orbit coupling, which lowers free atoms of Tl, Pb, Bi and Po, the cohesive energy is too high.", "A label such as S1 counts that element's sites, in the structure's order.", "Our list of phases has no other structure of this formula, so none was compared.", "Without spin–orbit coupling, the gap in r²SCAN of a compound of Pb, Bi or Po can be far wider than the real one, as it is in PbTe and Bi₂Te₃.", "With spin–orbit coupling a gap in r²SCAN is usually too narrow, so it needn't be nearer the real one than the gap without."], "structure": {"cell": {"a": 13.143, "b": 3.981, "c": 9.514, "beta": 124.19}, "sites": [["Sr", "4i", 0.0981, 0, 0.3913], ["Bi", "4i", 0.3079, 0, 0.8642], ["O", "4i", 0.313, 0, 0.6509], ["S", "2a", 0, 0, 0], ["S", "4i", 0.3705, 0, 0.2865]], "relaxed_in": "r²SCAN", "before_relaxation": {"source": "a calculated one, made by putting other elements into a structure from the Materials Project or the Crystallography Open Database and relaxing it with the learned potential PET-OMat", "space_group": "C2/m", "cell": {"a": 13.323, "b": 4.007, "c": 9.616, "beta": 124.89}, "sites": [["Sr", "4i", 0.0986, 0, 0.3887], ["Bi", "4i", 0.3091, 0, 0.867], ["O", "4i", 0.312, 0, 0.6497], ["S", "2a", 0, 0, 0], ["S", "4i", 0.3694, 0, 0.2803]]}}, "values": {"formation_energy_eV_per_atom": -1.715, "energy_above_hull_meV_per_atom": 0, "cohesive_energy_eV_per_atom": 4.24, "band_gap_eV": 1.79, "gap_is_direct": false, "least_direct_gap_eV": 1.88, "density_g_per_cm3": 5.82, "volume_Å3_per_atom": 22.88, "magnetic_order": "none", "formation_energy_with_spin_orbit_eV_per_atom": -1.637, "band_gap_with_spin_orbit_eV": 1.32, "least_direct_gap_with_spin_orbit_eV": 1.43, "dimensions_of_bonding": 3, "is_polar": false, "nearest_neighbours_Å": {"Bi–O": 2.07, "Sr–O": 2.45, "Bi–S": 2.78}, "neighbours": {"Sr": "3 O (2 at 2.45 and 1 at 2.50 Å) and 5 S (1 at 3.18, 2 at 3.25 and 2 at 3.48 Å)", "Bi": "1 O at 2.07 Å and 4 S (2 at 2.78 and 2 at 2.89 Å)", "O": "1 Bi at 2.07 Å and 3 Sr (2 at 2.45 and 1 at 2.50 Å)", "S1": "4 Bi at 2.89 Å and 2 Sr at 3.18 Å", "S2": "2 Bi at 2.78 Å (91° apart) and 4 Sr (2 at 3.25 and 2 at 3.48 Å)"}, "shortest_distances_of_other_pairs_Å": {"Sr–Bi": 3.73, "Sr–Sr": 3.86, "Bi–Bi": 3.98}, "lowest_mixture_of_other_formulas": [{"formula": "SrSO4", "space_group": "Pnma", "share_of_atoms": 0.333, "formation_energy_eV_per_atom": -2.422, "structure_is_from": "the Materials Project"}, {"formula": "Sr4Bi6S13", "space_group": "P2_1/m", "share_of_atoms": 0.284, "formation_energy_eV_per_atom": -1.153, "structure_is_by_analogy": true}, {"formula": "SrS", "space_group": "Fm-3m", "share_of_atoms": 0.235, "formation_energy_eV_per_atom": -2.464, "structure_is_from": "the Materials Project"}, {"formula": "Bi", "share_of_atoms": 0.148}], "energy_above_that_mixture_meV_per_atom": -2}, "notes_on_the_results": {"notes": ["Through its 3 O and 5 S, Sr shares faces with 3 Sr and 1 Bi, edges with 4 Sr and 3 Bi, and corners with 1 Sr and 6 Bi. Through its 1 O and 4 S, Bi shares a face with 1 Sr, edges with 3 Sr and 3 Bi, and corners with 6 Sr and 2 Bi (Bi–S–Bi 180°).", "The formation energy is relative to fcc Sr (ferromagnetic in r²SCAN, unlike the real metal; the moments lower that metal by about 8 meV per Sr atom), rhombohedral Bi, O₂ molecules and orthorhombic S₈.", "The relaxed crystal is itself among the listed phases, one built by analogy with a form of Sr₂Bi₂O₂Se₃.", "No moments survive from a start with parallel spins.", "The band gap is indirect, from the zone-boundary point k = (1, 0, 0) to Γ. The least direct gap lies at the zone-boundary point k = (1, 0, 0). Here k is in the reciprocal axes of the conventional cell."]}, "run_times": {"relaxation_and_ground_state": ["The learned potential PET-MAD, first guess at the structure, which DFT may not use (9 atoms): 12 s on 4 vCPUs (AMD EPYC).", "r²SCAN single point, 3 runs (9 atoms): from 8 s (30 k-points) to 17 s (48 k-points, spin-polarised) on 4 vCPUs (AMD EPYC), summing to 41 s.", "r²SCAN relaxation (9 atoms, 48 k-points, 6 steps): 18 s on 4 vCPUs (AMD EPYC).", "r²SCAN single point with band energies, 2 runs (9 atoms, 48 k-points): 6 s (bands at 10 k-points) and 14 s (bands at 105 k-points) on 4 vCPUs (AMD EPYC).", "r²SCAN+SOC single point with band energies, 2 runs (9 atoms, 30 k-points): 7 s (bands at 11 k-points) and 11 s (with a search for the band edges over many further k-points) on 16 vCPUs (AMD EPYC).", "Together these used 11 vCPU-minutes."]}}